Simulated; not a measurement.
{"material": "amorphous Ta₄₃Zr₂₈Y₂₄Hf₅ oxide", "family": "amorphous high-κ oxides", "design": {"base": "Ta", "second": "Hf", "second_percent": 5, "third": "Zr", "third_percent": 28, "fourth": "Y", "fourth_percent": 24, "nitrogen": 0}, "nominal_atomic_percent": {"Hf": 1.62, "O": 67.69, "Ta": 13.89, "Y": 7.75, "Zr": 9.05}, "method": "One cell of this glass, which learned potentials quenched from the melt and DFT then relaxed. One cell's values scatter about the glass's. Springs kept the hot anions from pairing. So fast a quench leaves more disorder than a real glass has, and the composition may really crystallise or unmix. VASP then calculated the cells in r²SCAN+rVV10 at one k-point, without spin. A cell counts as relaxed if no force is over 0.15 eV/Å. A learned potential proposes how the ions follow a strain or a field, and directions in which it slides are pinned. That can leave one cell's modulus a fifth too high. The moduli are Voigt's averages, an upper bound. Neighbours are counted within 1.32 times the cation's usual distance to its three nearest anions, and their means are over the cations. The mean bond length averages each kind of bond's median. The formation energy is from the elements' crystals and molecules, whose runs had their own cutoff and k-meshes, with no correction. The electrons' responses are plain r²SCAN's. The spectrum is of independent electrons on a finer mesh, with the empty bands raised by HSE06's shift. Tauc's line is fitted where α is 30,000 to 200,000 per cm, and no gap is given where it ends well below the cells' lowest transitions. The index is at 633 nm, from ε∞ in a finite field, with that spectrum's dispersion.", "check_against_measurements": {"summary": "Against measurements on dense films and bulk glasses of oxides and oxynitrides, this method's mean error, and its root-mean-square error in a change, were: density 1% low and 5% (45 cases); Young's modulus 18% low and 21% (29 cases); index 1% high and 3% (34 cases); dielectric constant κ 3% low and 37% (76 cases); Tauc gap 13% low and 23% (31 cases, and 1 with no value). Over amorphous materials of all sorts, they were 1% high and 2% for 50 bond lengths, and 1% high and 13% for 53 coordination numbers. No formation energy or thermal conductivity was compared.", "properties": {"density": {"bar": "met", "least_change_taken_as_resolved": "12%"}, "Young's modulus": {"bar": "missed, with an error in a change of 21% (23% among films), against a bar of 11% and 64% for predicting no change", "least_change_taken_as_resolved": "26%"}, "refractive index": {"bar": "missed, with an error in a change of 4.1% among films, against a bar of 3.5% and 19% for predicting no change", "least_change_taken_as_resolved": "7%"}, "dielectric constant κ": {"bar": "missed, with an error in a change of 37% (45% among films), against a bar of 15% and 90% for predicting no change", "least_change_taken_as_resolved": "57%"}, "Tauc gap": {"bar": "missed, with an error in a change of 23%, against a bar of 9% and 39% for predicting no change", "least_change_taken_as_resolved": "26%"}, "mean bond length": {"bar": "missed, with an error in a change of 2.7% among films, against a bar of 2% and 22% for predicting no change", "least_change_taken_as_resolved": "4%"}, "mean coordination number": {"bar": "missed, with an error in a change of 13% (15% among films), against a bar of 10% and 69% for predicting no change", "least_change_taken_as_resolved": "17%"}}}, "atoms_in_the_cell": {"Hf": 1, "O": 69, "Ta": 14, "Y": 8, "Zr": 10}, "density_g_per_cm3": 7.254, "youngs_modulus_gpa": 119.944, "mean_coordination": 6.758, "mean_bond_length_angstrom": 2.151, "formation_energy_ev_per_atom": -3.458, "bulk_modulus_gpa": 121.063, "shear_modulus_gpa": 44.927, "failures": [], "structure_from_the_learned_potential": {"cubic_cell_side_angstrom": 10.889, "positions_angstrom": {"Hf": [[8.594, 6.558, 8.441]], "O": [[0.77, 10.471, 0.807], [2.039, 8.354, 8.613], [7.647, 8.527, 9.17], [1.376, 4.992, 4.306], [10.398, 6.559, 1.312], [4.508, 4.598, 0.783], [5.704, 0.847, 7.692], [4.342, 6.517, 5.172], [8.088, 6.747, 3.156], [1.063, 2.389, 2.094], [2.029, 8.335, 5.316], [0.026, 1.82, 10.241], [7.084, 0.572, 5.223], [4.588, 1.882, 5.644], [7.353, 10.275, 2.82], [3.375, 10.58, 6.227], [10.044, 3.909, 0.405], [1.766, 5.148, 1.307], [2.487, 2.688, 4.563], [3.3, 2.359, 7.989], [2.593, 7.583, 0.133], [5.463, 1.654, 0.916], [1.367, 0.696, 7.933], [1.299, 10.687, 3.51], [6.256, 1.871, 3.239], [8.815, 1.303, 1.002], [5.265, 9.77, 9.301], [3.61, 0.258, 2.065], [3.968, 4.358, 6.634], [6.149, 7.99, 4.453], [4.95, 7.072, 10.544], [10.018, 5.708, 7.047], [1.045, 8.222, 2.589], [2.801, 6.469, 2.972], [4.936, 10.311, 4.009], [6.772, 5.588, 5.229], [4.923, 7.245, 2.265], [0.566, 4.02, 8.922], [2.938, 10.315, 9.935], [2.418, 1.744, 10.858], [10.796, 9.199, 6.403], [10.182, 4.816, 3.081], [6.102, 9.365, 6.677], [4.429, 7.588, 7.94], [10.666, 10.162, 9.173], [7.686, 3.902, 3.235], [4.951, 4.557, 3.403], [5.597, 3.149, 9.173], [8.123, 6.286, 10.486], [7.58, 0.678, 9.557], [0.322, 0.938, 5.744], [9.491, 3.556, 5.579], [9.678, 1.85, 7.931], [1.973, 5.891, 7.204], [1.085, 3.29, 6.686], [5.673, 9.753, 0.97], [10.42, 7.376, 8.965], [6.684, 5.585, 1.598], [2.776, 4.535, 9.771], [7.086, 3.06, 6.124], [8.544, 10.403, 7.153], [8.068, 7.469, 6.532], [10.662, 7.132, 4.431], [8.739, 4.205, 8.733], [7.472, 3.605, 0.391], [6.619, 5.857, 8.053], [9.698, 9.719, 3.967], [9.29, 1.572, 3.74], [9.098, 9.105, 0.891]], "Ta": [[10.429, 0.081, 7.241], [0.756, 6.186, 2.814], [3.813, 8.422, 9.461], [10.083, 3.708, 7.47], [3.596, 6.248, 1.126], [1.236, 0.374, 9.792], [6.256, 6.236, 3.504], [0.543, 8.938, 4.31], [5.18, 0.09, 5.857], [5.584, 0.172, 2.237], [1.832, 0.687, 1.956], [2.366, 4.231, 7.991], [7.732, 2.305, 4.487], [7.045, 10.188, 8.446]], "Y": [[7.108, 8.114, 0.53], [3.83, 8.277, 4.012], [7.864, 9.322, 5.075], [0.119, 8.273, 0.034], [6.142, 5.083, 10.065], [4.559, 1.164, 9.82], [0.284, 2.941, 4.201], [9.006, 5.717, 4.995]], "Zr": [[1.16, 3.558, 0.059], [8.803, 5.142, 1.473], [9.153, 10.675, 2.152], [2.444, 1.526, 6.236], [3.338, 4.738, 4.669], [5.922, 7.068, 6.554], [6.017, 3.466, 1.904], [0.836, 7.516, 7.364], [5.448, 2.99, 7.21], [8.86, 2.338, 10.246]]}}, "structure_relaxed_by_dft": {"cubic_cell_side_angstrom": 10.758, "positions_angstrom": {"Hf": [[8.44, 6.371, 8.376]], "O": [[0.655, 10.463, 0.947], [1.879, 8.061, 8.475], [7.374, 8.318, 9.074], [1.31, 5.002, 4.319], [10.3, 6.704, 1.413], [4.396, 4.588, 0.848], [5.729, 0.838, 7.519], [4.26, 6.562, 5.096], [7.929, 6.87, 3.249], [1.209, 2.438, 2.018], [1.917, 8.219, 5.531], [10.591, 1.794, 10.183], [7.192, 0.432, 5.041], [4.609, 1.852, 5.555], [7.269, 9.893, 2.585], [3.476, 10.32, 5.965], [9.907, 3.965, 0.45], [1.696, 5.19, 1.28], [2.524, 2.681, 4.509], [3.326, 2.268, 7.834], [2.448, 7.55, 0.186], [5.306, 1.827, 0.961], [1.317, 0.738, 7.867], [1.708, 10.675, 3.614], [6.324, 1.81, 3.175], [8.362, 1.325, 1.105], [4.955, 9.67, 8.968], [3.662, 0.09, 1.699], [4.059, 4.331, 6.613], [6.01, 8.031, 4.497], [4.803, 7.04, 10.465], [9.917, 5.531, 6.93], [1.261, 8.329, 2.915], [2.756, 6.404, 3.025], [4.905, 10.293, 3.781], [6.604, 5.516, 5.177], [4.784, 7.372, 2.273], [0.609, 3.886, 8.786], [2.697, 10.071, 9.879], [2.378, 1.784, 10.614], [10.353, 8.887, 6.355], [10.038, 4.892, 3.084], [6.063, 9.23, 6.618], [4.301, 7.338, 7.865], [10.518, 9.978, 9.086], [7.683, 3.873, 3.238], [4.847, 4.578, 3.435], [5.593, 3.031, 9.133], [7.997, 6.218, 10.415], [7.453, 0.692, 9.435], [0.511, 0.298, 5.634], [9.418, 3.438, 5.424], [9.554, 1.697, 7.609], [1.974, 5.625, 6.853], [1.064, 3.064, 6.55], [5.798, 9.963, 0.522], [10.226, 7.197, 8.793], [6.557, 5.65, 1.683], [2.803, 4.594, 9.587], [7.13, 2.918, 6.04], [8.375, 10.174, 7.14], [7.956, 7.276, 6.51], [10.513, 7.148, 4.519], [8.665, 4.03, 8.645], [7.33, 3.693, 0.451], [6.492, 5.619, 7.953], [9.648, 9.603, 3.76], [9.399, 1.516, 3.624], [9.019, 9.03, 0.664]], "Ta": [[10.235, 10.66, 7.282], [0.711, 6.36, 2.955], [3.623, 8.269, 9.322], [10.006, 3.559, 7.334], [3.476, 6.229, 1.167], [1.185, 0.477, 9.712], [6.057, 6.322, 3.527], [0.581, 9.212, 4.555], [5.304, 0.097, 5.671], [5.65, 0.215, 2.089], [1.944, 0.69, 1.943], [2.418, 4.07, 7.864], [7.836, 2.239, 4.398], [6.864, 10.005, 8.377]], "Y": [[6.99, 8.103, 0.657], [3.611, 8.39, 4.019], [7.936, 8.998, 5.011], [0.178, 8.151, 10.591], [5.937, 5.05, 9.987], [4.549, 1.082, 9.781], [0.363, 3.029, 4.036], [8.834, 5.611, 4.925]], "Zr": [[1.11, 3.608, 0.11], [8.693, 5.204, 1.491], [9.105, 10.506, 1.969], [2.496, 1.374, 6.068], [3.254, 4.795, 4.724], [5.792, 6.981, 6.533], [5.929, 3.507, 1.999], [0.757, 7.202, 7.08], [5.514, 2.965, 7.153], [8.561, 2.342, 10.195]]}}, "run_times": ["melt and quench on the learned potential PET-MAD-S 1.6 (with VASP's single points, to correct its pressure), 6 runs (99 to 102 atoms): 7,761 to 8,433 s each on 4 vCPUs (AMD EPYC).", "r²SCAN+rVV10 relaxation in VASP, 6 runs (99 to 102 atoms): 374 to 1,901 s each on 16 vCPUs (AMD EPYC, Intel Xeon).", "r²SCAN response to a field in VASP, 4 runs (99 to 102 atoms): 1,719 to 2,940 s each on 16 vCPUs (AMD EPYC, Intel Xeon).", "r²SCAN+rVV10 force constants in VASP, 4 runs (99 to 102 atoms): 494 to 948 s each on 16 vCPUs (AMD EPYC, Intel Xeon).", "r²SCAN+rVV10 elastic constants in VASP, 6 runs (99 to 102 atoms): 840 to 1,404 s each on 16 vCPUs (AMD EPYC, Intel Xeon).", "HSE06 levels in VASP, 4 runs (99 to 102 atoms): 278 to 382 s each on 16 vCPUs (AMD EPYC, Intel Xeon).", "r²SCAN optical spectrum in VASP, 4 runs (99 to 102 atoms): 742 to 1,134 s each on 16 vCPUs (AMD EPYC, Intel Xeon)."]}